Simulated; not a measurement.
{"formula": "La2WO6", "space_group": "P2_1/c", "property": "effective masses", "method": {"name": "r²SCAN without spin–orbit coupling or phonons, as the bare bands' conductivity masses, averaged over each edge's carriers at 300 K", "program": "The DFT code and BoltzTraP2 26.3.1", "known_error": "We have no test on bands as narrow as its holes', whose masses depend strongly on the functional, and whose real carriers often hop as small polarons, while in our tests the electrons' masses of 12 semiconductors were 8% off HSE06's."}, "notes": ["A carrier's mass is the harmonic mean over directions.", "The distance to the next band is the least at one k-point, among the states within 0.1 eV of the edge.", "Spin–orbit coupling on its heavy atoms can change the masses markedly.", "Coordinates of k are in the reciprocal axes of the conventional cell.", "The remaining notes are on the crystal's structure and ground state.", "In a wide-gap oxide of Ti, V, Nb, Ta, Mo or W, the gap in r²SCAN is typically 0 to 15% below the measured edge of absorption, by our tests."], "values": {"electron_mass_mₑ": 2.4, "electron_masses_by_direction_mₑ": {"along b": 1.8, "at 6° from the normal to the bc plane": 2.3, "at 6° from c": 3.7}, "electron_density_of_states_mass_mₑ": 2.2, "effective_density_of_conduction_states_at_300_K_per_cm3": 8.3e+19, "conduction_bottom_at": "Γ", "distance_to_the_next_conduction_band_eV": 0.2, "hole_mass_mₑ": 5.8, "hole_masses_by_direction_mₑ": {"along b": 3.2, "at 16° from c": 8.3, "at 16° from the normal to the bc plane": 12}, "hole_density_of_states_mass_mₑ": 8.6, "effective_density_of_valence_states_at_300_K_per_cm3": 6.4e+20, "valence_top_at": "near k = (0, 0.4, 0)", "distance_to_the_next_valence_band_eV": 0.0}, "structure": {"cell": {"a": 5.6, "b": 6.224, "c": 9.266, "beta": 121.77}, "sites": [["La", "4e", 0.2873, 0.0818, 0.7529], ["W", "2a", 0, 0, 0], ["O", "4e", 0.084, 0.0656, 0.2234], ["O", "4e", 0.216, 0.7386, 0.0808], ["O", "4e", 0.3331, 0.1518, 0.0477]], "relaxed_in": "r²SCAN", "starting_structure": "a calculated one from the Alexandria database"}, "ground_state": {"method": "r²SCAN", "program": "dft", "energy_above_hull_meV_per_atom": 61, "magnetic_order": "none"}, "notes_on_the_results": {"notes": ["The remaining notes are on the crystal's structure and ground state.", "The crystal lies 61 meV per atom above another structure of this formula, one from the Materials Project in space group P2_12_12_1."]}, "run_times": {"this_property": ["r²SCAN single point with band energies, 5 runs (18 atoms, 36 k-points): from 10 s (bands at 63 k-points) to 24 s (bands at 320 k-points) on 16 vCPUs (AMD EPYC), summing to 89 s.", "r²SCAN single point with band energies (18 atoms, 36 k-points, bands at 1 k-point): 10 s on 4 vCPUs (AMD EPYC).", "BoltzTraP2, band interpolation and Boltzmann transport (18 atoms, 9 bands, 532 irreducible k-points): 6 s on 4 vCPUs (AMD EPYC).", "Together these used 25 vCPU-minutes."]}}